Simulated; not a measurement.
{"fragment": "Si2H6", "formula": "Si2H6", "covered_by": "Ru*, 16 in the cell, or 16.5 a nm²", "face": "CsCl-type RuSi(110)", "about": "Part of a network of reactions for the thermal atomic layer deposition of RuSi on itself. The slab was cut from the crystal at rev-vdW-DF2's lattice (a = 2.931 Å), and is 6.3 Å thick, with its lowest 50% of atoms held and Ru and Si outermost. In rev-vdW-DF2 it had the lowest surface energy of 8 endings of 5 low-index faces that aren't polar, each in its smallest cell, at chemical potentials midway between those of the film's equilibria with its two neighbouring solids. In rev-vdW-DF2's tests of this slab with Cl, CO and an adatom, a finer k-mesh than the energies' moved an energy of adsorption by up to 0.03 eV (1.5%), a wider cell (where the site was the same) by 0.02 eV (1.1%), and more held layers by 0.04 eV (2.2%), where the percentages are of those energies' mean size. The film is taken to be this form of the crystal, though it may grow in another, or be amorphous.", "method": "Plane-wave PAW DFT in our DFT code. rev-vdW-DF2 made the structures and vibrations, from starts that learned potentials proposed, and r²SCAN+rVV10, optB88-vdW and RPBE are single points on those structures. optB88-vdW is close kin to rev-vdW-DF2, so their agreement shows little. RPBE has no dispersion, so it binds large fragments too weakly, to the slab and to each other. A star marks what is adsorbed. Energies are electronic, with no zero-point energy unless they say so. PET-MAD ran with D3 dispersion. The slab is Ru32Si32, with its lowest 32 atoms held, in a cell of 0.97 nm² by 27.5 Å, with a dipole correction. Its k-mesh is 2×2 shifted for structures and 3×3 for energies, which are extrapolated from a Gaussian smearing of 0.2 eV. Each energy had a search for lower electronic states. rev-vdW-DF2's also tested for a magnet, and the other methods have spin only where it found one. But r²SCAN+rVV10, which favours magnets, was tried with spin on this layer in any case. In a bond or a structure the slab's atoms are marked (s) and the layer's (l), and z is from the slab's highest atom under the layer alone. Atoms count as bonded within 1.22 times the sum of their covalent radii plus 0.1 Å, and hollows of different stacking aren't told apart. The layer serves as the surface. Its atoms stay near their places in the lowest arrangement found in which all touch the slab, and none of the slab's moves by over about 1.8 Å. Each energy is taken against that layer alone. Whatever the equation names is added to the whole layer. Whether such a layer would form, or last at a process's temperature, isn't tested here.", "the_layer_alone_in_rev-vdW-DF2": {"copies_by_their_bonds": {"Ru to 2 Ru and 2 Si": 8, "Ru to 2 Ru": 8}, "contacts_of_bonding_length_between_copies": {"Ru–Ru": 44}}, "known_errors": ["Against 9 binding energies of H, O and small molecules on Ru, Rh and Ir, derived from measurements, the mean absolute error was 0.33 eV (29% of the mean size) in rev-vdW-DF2, 0.49 (43%) in r²SCAN+rVV10, 0.33 (29%) in optB88-vdW and 0.29 (25%) in RPBE. In rev-vdW-DF2, all of them were too strong. RPBE's error is mostly that of NH₃ and two alkanes, which it binds too weakly or not at all. In rev-vdW-DF2, 7 differences between them of over 0.2 eV (0.61 on average) were 25% off, and 100% had the right sign. So rev-vdW-DF2 missed our pass mark (0.2 eV and 25%, with differences under 50% off and 85% right in sign). Trends between faces are barely tested. No measured case had a halogen, a precursor or a large ligand, or was on Mo or a compound.", "That check is of clean faces. Among spectators only two values were checked, water's binding among O on Ru and CO's barrier to burning among O on Rh (with 0.44 of a layer, against the measured 0.5), and the mean absolute error was 0.18 eV (20% of the mean size) in rev-vdW-DF2, 0.33 (37%) in r²SCAN+rVV10, 0.18 (21%) in optB88-vdW and 0.27 (30%) in RPBE. These are too few for a pass.", "A lower arrangement may exist. A fragment that is no step's reactant has seldom had such a start.", "Of 161 random states and tops on covered faces, a search twice as long from another seed found one lower by over 0.1 eV for 29 (18%), by 1.12 eV at most, and only a higher one for 25. It found one for 1 of the 2 that had none.", "In 14 random cases with no spin in the narrower cells, VASP's r²SCAN+rVV10 gave the saddles' heights over their two ends within 0.008 eV of this program's on average (1.0% of their mean size), and 0.04 eV at worst."], "search": "The learned potential PET-MAD relaxed 40 starts. The starts brought the free molecule down onto the layer, so a lower form may lie behind a barrier. Another learned potential relaxed the lowest again, with more starts. DFT relaxed 2 of the proposed structures.", "outcome": "No minimum was found in which it and the layer both stay whole. In rev-vdW-DF2 the lowest of the starts that broke gave 2 SiH* + 4 H*.", "run_times": ["a search for a fragment's layers with the learned potential PET-MAD (84 atoms): 1,444 s on 16 vCPUs (AMD EPYC).", "anneals by molecular dynamics, and relaxations with a learned potential, and not DFT (80 atoms): 125 s on one shared H100.", "relaxations with a learned potential, and not DFT, 2 runs (80 to 88 atoms): 1 to 21 s each on one shared H100.", "rev-vdW-DF2 relaxation of a slab in our DFT code, 6 runs (80 to 88 atoms): 184 to 838 s each on 16 vCPUs (AMD EPYC, Intel Xeon).", "rev-vdW-DF2 single point on a slab in our DFT code, with a search for lower electronic states, 3 runs (80 atoms): 50 to 293 s each on 16 vCPUs (AMD EPYC, Intel Xeon).", "a search for a fragment's poses with the learned potential PET-MAD (88 atoms): 281 s on 16 vCPUs (Intel Xeon).", "r²SCAN+rVV10 single point on a slab in our DFT code, with a search for lower electronic states, 2 runs (80 atoms): 472 to 2,840 s each on 16 vCPUs (AMD EPYC, Intel Xeon).", "optB88-vdW single point on a slab in our DFT code, with a search for lower electronic states (80 atoms): 60 s on 16 vCPUs (AMD EPYC).", "RPBE single point on a slab in our DFT code, with a search for lower electronic states (80 atoms): 41 s on 16 vCPUs (AMD EPYC)."]}